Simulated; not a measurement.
{"formula": "CuCNH2S2", "space_group": "P2_12_12_1", "property": "electric field gradients and quadrupole couplings", "method": {"name": "r²SCAN", "program": "dft", "known_error": "In our tests on 74 crystals, 83 quadrupole couplings of various elements lay typically 10% from the measured ones, and within 25% four times in five, though small ones can be far off."}, "notes": ["The gradients are for atoms at rest. Vzz is the tensor's principal value of largest size. A coupling is the size of eQVzz/h, for the isotope's tabulated quadrupole moment Q (Stone, IAEA, INDC(NDS)-0833, 2021). A site's number counts its element's sites in the structure's order.", "Our tests had no ²H, and no ¹⁴N in a molecule. Where water or a CH₃, NH₃ or NH₄ group turns, a measured coupling is an average, and can be far smaller.", "The remaining notes are on the crystal's structure and ground state.", "r²SCAN puts Cu's and Ag's filled d levels too high, so such a compound's gap is typically 0.6 to 1.1 eV too narrow, and can close."], "values": {"sites": {"Cu": {"Vzz_1e21_V_per_m2": 2.61, "asymmetry": 0.59, "Vzz_axis": "at 47° to its shortest bond (to S)", "isotope": "63Cu", "quadrupole_coupling_size_MHz": 13.9, "highest_NQR_line_MHz": 7.33}, "C": {"Vzz_1e21_V_per_m2": 2.71, "asymmetry": 0.03}, "N": {"Vzz_1e21_V_per_m2": -5.89, "asymmetry": 0.35, "isotope": "14N", "quadrupole_coupling_size_MHz": 2.91, "highest_NQR_line_MHz": 2.44}, "H1": {"Vzz_1e21_V_per_m2": 3.34, "asymmetry": 0.16, "isotope": "2H", "quadrupole_coupling_size_MHz": 0.23, "highest_NQR_line_MHz": 0.182}, "H2": {"Vzz_1e21_V_per_m2": 3.44, "asymmetry": 0.16, "isotope": "2H", "quadrupole_coupling_size_MHz": 0.238, "highest_NQR_line_MHz": 0.188}, "S1": {"Vzz_1e21_V_per_m2": 18.7, "asymmetry": 0.17, "isotope": "33S", "quadrupole_coupling_size_MHz": 31.4, "highest_NQR_line_MHz": 15.8}, "S2": {"Vzz_1e21_V_per_m2": 19.8, "asymmetry": 0.7, "isotope": "33S", "quadrupole_coupling_size_MHz": 33.3, "highest_NQR_line_MHz": 17.9}}}, "structure": {"cell": {"a": 5.922, "b": 6.651, "c": 9.5}, "sites": [["Cu", "4a", 0.0876, 0.2397, 0.1295], ["C", "4a", 0.0841, 0.0665, 0.7953], ["N", "4a", 0.0013, 0.0905, 0.6674], ["H", "4a", 0.0951, 0.0618, 0.5801], ["H", "4a", 0.1578, 0.6436, 0.846], ["S", "4a", 0.0889, 0.6066, 0.5619], ["S", "4a", 0.14, 0.0183, 0.3152]], "relaxed_in": "r²SCAN", "starting_structure": "a calculated one from the Materials Project"}, "ground_state": {"method": "r²SCAN", "program": "dft", "energy_above_hull_meV_per_atom": 93, "magnetic_order": "none"}, "notes_on_the_results": {"notes": ["By Löwdin's projections, Cu's d orbitals hold 9.79 electrons, and dxy + dx²−y² − (dxz + dyz)/2 − dz² is +0.01, with z along the axis of Vzz. These counts move charge from anions to cations, so they compare only between sites with like neighbours, and to about 0.03 electron. A positive imbalance makes Vzz more positive, but uneven p orbitals, which aren't counted, often outweigh it."]}, "run_times": {"this_property": ["r²SCAN single point with electric field gradients (28 atoms, 96 k-points): 14 s on 16 vCPUs (AMD EPYC).", "r²SCAN single point (28 atoms, 96 k-points): 24 s on 16 vCPUs (AMD EPYC).", "Together these used 10 vCPU-minutes."]}}